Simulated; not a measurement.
{"formula": "Cs2RbNp3O12", "space_group": "R-3m", "property": "band gap", "method": {"name": "HSE06, without phonons or spin–orbit coupling, but for the values that name the coupling", "program": "dft", "known_error": "In our three tests on gaps that end in an empty f level, HSE06 without spin–orbit coupling lay 0 to 1.1 eV above the measured optical gap."}, "notes": ["The change that spin–orbit coupling makes to the gap is from HSE06 made self-consistent with it.", "Coordinates of k are in the reciprocal axes of the conventional cell."], "values": {"band_gap_eV": 2.76, "gap_type": "direct", "valence_top_at": "zone-boundary point k = (0, 0, 1.5)", "conduction_bottom_at": "zone-boundary point k = (0, 0, 1.5)", "least_direct_gap_eV": 2.76, "band_gap_with_spin_orbit_eV": 2.32, "least_direct_gap_with_spin_orbit_eV": 2.32}, "structure": {"cell": {"a": 8.02, "c": 18.553}, "sites": [["Cs", "6c", 0, 0, 0.3933], ["Rb", "3a", 0, 0, 0], ["Np", "9d", 0.5, 0, 0.5], ["O", "18h", 0.1271, 0.8729, 0.1485], ["O", "18h", 0.1402, 0.8598, 0.7377]], "relaxed_in": "r²SCAN", "starting_structure": "a calculated one from the Alexandria database"}, "ground_state": {"method": "r²SCAN", "program": "dft", "energy_above_hull_meV_per_atom": 22, "band_gap_eV": 1.2, "band_gap_with_spin_orbit_eV": 0.79, "magnetic_order": "none"}, "notes_on_the_results": {"notes": ["The conduction bands are as low at Γ, to within 0.01 eV."]}, "run_times": {"this_property": ["HSE06 single point with band energies, 2 runs (18 atoms): 54 s (16 k-points, bands at 1 k-point) and 99 s (50 k-points, bands at 2 k-points) on 16 vCPUs.", "HSE06+SOC single point with band energies (18 atoms, 16 k-points, bands at 1 k-point): 2.1 min on 32 vCPUs (AMD EPYC).", "Together these used 1.8 vCPU-hours."]}}